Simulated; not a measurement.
{"property": "capture of carriers at a defect's level", "host": "zinc-blende ZnSe", "formula": "ZnSe", "space_group": "F-43m", "defect": "Ti on a site of Zn", "symbol": "Ti_Zn", "level": "(+1/0)", "series": ["Capture at the levels of Ti_Zn in zinc-blende ZnSe", "Capture at the (+1/0) level of Ti_Zn in zinc-blende ZnSe, alone and with a neighbouring defect", "Capture at the (+1/0) level of defects on a site of Zn in zinc-blende ZnSe", "Capture at the (+1/0) level of Ti on a cation's site, in several hosts"], "method": "Every value is calculated by DFT, and not measured, in our plane-wave PAW DFT code. Each is under its method's name: the screened hybrid HSE06; DD-r²SCAN, which is r²SCAN with a share of 1/ε∞ = 0.156 of unscreened exact exchange; the middle-range hybrid HISS; or plain r²SCAN, whose gap is too narrow. The cell has 216 sites, on r²SCAN's lattice, with one mean-value k-point and smooth cutoffs centred on 330 eV (HSE06 and HISS) and 360 eV (DD-r²SCAN and r²SCAN). The defect's runs and the band edges take large frozen cores for Se. Each charge's start came from a search of many sites, shapes and spins in r²SCAN and HSE06. HSE06 relaxed those starts. To find two states that a downhill path joins, one charge's structure is then given the other charge and relaxed. Each method relaxed both states at those spins, and followed each along the line through the minima, with closed shells kept unpolarised. Lower electronic states were searched for at both minima's structures, and not at the other points. The points take a looser SCF tolerance than the default, which moved a test's energy by under 0.2 meV. Where the carrier leaves its orbital on the defect, the difference of the two curves is extended as a straight line. Levels have Kumagai and Oba's correction (Phys. Rev. B 89, 195205), and count from that method's own band edges. The ions beyond the cell are added, as a second vibration that a point charge displaces, to the relaxation energies, Huang–Rhys factors, light, barriers and cross-sections. Cross-sections follow Alkauskas, Yan and Van de Walle (Phys. Rev. B 90, 075202), on each method's anharmonic curves. All take HSE06's electron–phonon coupling with the bands within 26 meV of the edge, uncorrected for the cell's charge, and a point charge's Sommerfeld factor at HSE06's harmonic mean mass. That analysis is by our own code. There is no spin–orbit coupling, dispersion term, vibrational entropy or narrowing of the gap by vibrations.", "lab_check": {"result": "This kind missed most of the marks that were set before it was compared with measurements. Only its levels passed. The figures are HSE06's, mostly for Si, Ge and GaN, and no gate oxide or silicon nitride was checked.", "levels": "Passed in HSE06 and DD-r²SCAN, and missed in the other two. 55 of 57 were found, and missed by 0.13 eV on average (10% of the gap), and by up to 0.67. DD-r²SCAN's missed by 0.13, HISS's by 0.18 and r²SCAN's by 0.28. Differences within a host missed by 0.14 eV, which is 90% of their mean size, though those over 0.2 eV had the right sign in 93% of pairs. The only three in oxides (Ga₂O₃ and ZnO) were all about 0.4 eV too shallow (34 to 71% of their depth). HSE06's gaps of GaN and AlN are 8% too narrow, and the other hybrids' 5 to 16% too wide. Oxides' gaps may be further off.", "relaxation_energies": "Missed. 20 were too large by 0.17 eV on average (53% of the measured mean), as an offset and not a factor, and the other hybrids' were larger still. In GaN about 0.07 eV of that comes from how the measured ones are defined. Changes within a host were good to 28%, and those over 0.1 eV had the right sign in 96% of pairs. Ten phonon energies were 37% too low, largely as they leave out the ions beyond the cell.", "light": "Missed. All 16 energies were too low, by 0.45 eV on average (17%; DD-r²SCAN's missed by 12% and HISS's by 11%) and by up to 1.3 in ZnO, though changes over 0.2 eV within a host all had the right sign. Ten widths in GaN were within 11% on average, but their order was unreliable.", "cross_sections": "Missed badly. 30 of 44 got a value. The 16 that release under three times their relaxation energy were off by a median factor of 10, and by up to 10⁵. The other 14 were off by a median factor of about 6,000, and by up to 10¹⁰ or more, nearly all too low, as were all 7 at attractive centres.", "barriers": "Missed. The cross-sections' own had a value for only 11, which missed by 0.02 eV on average, or as much as their size. Of the 16 classical barriers on the curves, 8 were under 0.1 eV, and the rest were 0.12 to 2.3 eV. So a high barrier or a small cross-section here doesn't show that the real capture is slow."}, "known_error": "A random sample, of 69 levels of 25 defects, was repeated in HSE06 in a cell about twice as large, at one k-point. In gaps over 2 eV the levels moved by 0.3% of the gap on average, the relaxation energies by 1.5% of their mean and the barriers by 5% of theirs. In narrower gaps those were 1.3%, 7% and 27%, the last mostly in a few cases. Cross-sections typically moved under twofold, but at worst by over 10⁵ (in Ge). By the later, fuller set of those repeats, about one in nine distances between the minima, and one in seven Huang–Rhys factors, moved by 10% or more. Searching 26 crossings in all coordinates changed their barriers by about 20% of their mean, and lowered 5 by over 0.1 eV. In a small cell, VASP's HSE06 repeated 172 sums of the two relaxation energies to 0.3% of their mean in the wider gaps, and to 0.5% in the narrower. In one more it ended in another electronic state, and was 55% higher. A barrier that rests on an extended curve is rough. Searching 47 defects again, with three times the random moves, found a state that was over 0.1 eV lower at 5 of their 154 stable charges (3%), all in oxides.", "definitions": "Q is the mass-weighted distance along the straight line from the higher charge's minimum (x = 0) to the lower's (x = 1). A charge's relaxation energy is its energy at the other's structure above its own minimum. Its phonon energy is from the cell's curvature along Q about that minimum, and its Huang–Rhys factor counts the phonons in its relaxation. A barrier on the curves is the least classical energy at which the two states meet, with the carrier at its band's edge. Tunnelling or a crossing off the line can make a real activation energy far lower, and a repulsive centre's field adds to it. Marcus's is (released − λ)²/4λ, for the mean relaxation energy λ, where the two are within twofold. A capture is inverted if it releases more than the final charge's relaxation energy. Light's energies are vertical ones, between the level and that band's edge. They're given where they lie in the gap and both charges keep the carrier on the defect, and don't show that it glows. A width is at half height, for a Gaussian. It takes one vibration along the line for all those in the cell, and so is narrower than they would give wherever soft and stiff ones both take part. A cross-section is for direct capture by many phonons alone, into one final structure, and is the coefficient over √(3kT/m), with the density-of-states mass. It leaves out capture through excited or hydrogen-like states, other vibrations, Auger capture and light, so a real one can be far larger. The carrier is taken to be in its band, though many oxides trap holes by themselves. A host's atom between the sites, with an empty site beside it, has sometimes just swung aside by about 1 Å, with its bonds whole. A small v is a vacancy.", "band_gap_eV": {"HSE06": 2.42, "DD-r²SCAN": 2.81, "HISS": 2.86, "r²SCAN": 1.87}, "level_above_valence_band_eV": {"HSE06": 1.37, "DD-r²SCAN": 1.45, "HISS": 1.35, "r²SCAN": 1.14}, "distance_between_the_minima_u½Å": {"HSE06": 2.14, "DD-r²SCAN": 2.2, "HISS": 2.3, "r²SCAN": 1.99}, "longest_move_of_an_atom_Å": {"HSE06": 0.08, "DD-r²SCAN": 0.09, "HISS": 0.09, "r²SCAN": 0.07}, "part_of_each_relaxation_energy_from_ions_beyond_the_cell_eV": 0.06, "states": [{"charge": 1, "net_spin_μB": 1, "structure_in_HSE06": "One Ti lies on a 4-fold site of Zn, with 4 Se at 2.48 to 2.49 Å.", "relaxation_energy_eV": {"HSE06": 0.31, "DD-r²SCAN": 0.33, "HISS": 0.36, "r²SCAN": 0.27}, "phonon_energy_meV": {"HSE06": 21, "DD-r²SCAN": 22, "HISS": 22, "r²SCAN": 21}, "Huang_Rhys_factor": {"HSE06": 14.0, "DD-r²SCAN": 14.0, "HISS": 16.0, "r²SCAN": 12.0}}, {"charge": 0, "net_spin_μB": 2, "structure_in_HSE06": "One Ti lies on a 4-fold site of Zn, with 4 Se at 2.56 Å.", "relaxation_energy_eV": {"HSE06": 0.31, "DD-r²SCAN": 0.33, "HISS": 0.37, "r²SCAN": 0.27}, "phonon_energy_meV": {"HSE06": 21, "DD-r²SCAN": 22, "HISS": 22, "r²SCAN": 21}, "Huang_Rhys_factor": {"HSE06": 14.0, "DD-r²SCAN": 14.0, "HISS": 16.0, "r²SCAN": 12.0}}], "electron_capture": {"reaction": "Ti_Zn(+1) + e⁻ → Ti_Zn(0)", "centre": "attractive", "energy_released_eV": {"HSE06": 1.05, "DD-r²SCAN": 1.36, "HISS": 1.51, "r²SCAN": 0.74}, "Marcus's_barrier_eV": {"HSE06": 0.44, "DD-r²SCAN": 0.82, "HISS": 0.9, "r²SCAN": 0.21}, "emitted_light_eV": {"HSE06": 0.74, "DD-r²SCAN": 1.03, "HISS": 1.15, "r²SCAN": 0.47}, "its_width_at_0_K_eV": {"HSE06": 0.2, "DD-r²SCAN": 0.2, "HISS": 0.22, "r²SCAN": 0.18}, "absorbed_light_that_frees_the_carrier_eV": {"HSE06": 1.36, "DD-r²SCAN": 1.69, "HISS": 1.88, "r²SCAN": 1.0}, "doubts_on_the_cross_section": "In HSE06 the capture releases over three times its relaxation energy, where one vibration gives far too little, and other routes usually take over. The coupling along the line is very weak, as it is where symmetry forbids it, so other vibrations, or a band just past the edge, may carry the capture. With the coupling at Ti_Zn(+1) instead, HSE06 gives 1.4e-22 cm². An attractive centre often captures much faster through its hydrogen-like states.", "direct_multiphonon_cross_section_at_300_K_cm²": {"HSE06": 2.2e-21, "DD-r²SCAN": "under 1e-24", "HISS": "under 1e-24", "r²SCAN": 2.1e-18}, "in_HSE06": {"coupling_eV_per_u½Å": 0.0022, "coupling_taken_at": "Ti_Zn(0)", "Sommerfeld_factor_at_300_K": 6.3, "coefficient_at_300_K_cm³_per_s": 7e-14, "cross_section_cm²": {"150 K": 1.6e-23, "450 K": 4.4e-20}, "its_activation_energy_near_300_K_eV": 0.2}}, "hole_capture": {"reaction": "Ti_Zn(0) + h⁺ → Ti_Zn(+1)", "centre": "neutral", "energy_released_eV": {"HSE06": 1.37, "DD-r²SCAN": 1.45, "HISS": 1.35, "r²SCAN": 1.14}, "Marcus's_barrier_eV": {"HSE06": 0.91, "DD-r²SCAN": 0.96, "HISS": 0.66, "r²SCAN": 0.71}, "emitted_light_eV": {"HSE06": 1.06, "DD-r²SCAN": 1.12, "HISS": 0.98, "r²SCAN": 0.87}, "its_width_at_0_K_eV": {"HSE06": 0.2, "DD-r²SCAN": 0.2, "HISS": 0.22, "r²SCAN": 0.18}, "absorbed_light_that_frees_the_carrier_eV": {"HSE06": 1.68, "DD-r²SCAN": 1.77, "HISS": 1.71, "r²SCAN": 1.41}, "doubts_on_the_cross_section": "In HSE06 the capture releases over three times its relaxation energy, where one vibration gives far too little, and other routes usually take over. The coupling along the line is very weak, as it is where symmetry forbids it, so other vibrations, or a band just past the edge, may carry the capture.", "direct_multiphonon_cross_section_at_300_K_cm²": {"HSE06": "under 1e-24", "DD-r²SCAN": "under 1e-24", "HISS": "under 1e-24", "r²SCAN": "under 1e-24"}, "in_HSE06": {"coupling_eV_per_u½Å": 0.0, "coupling_taken_at": "Ti_Zn(+1)", "Sommerfeld_factor_at_300_K": 1.0}}, "agreement_between_methods": {"the_level_lies": {"in the gap's upper half": "HSE06, DD-r²SCAN and r²SCAN", "in the gap's lower half": "HISS"}, "the_lower_barrier_on_the_curves_is": {"the electron's": "HSE06, DD-r²SCAN and r²SCAN", "the hole's": "HISS"}, "the_electron's_capture_is": {"inverted": "HSE06, DD-r²SCAN, HISS and r²SCAN"}, "the_hole's_capture_is": {"inverted": "HSE06, DD-r²SCAN, HISS and r²SCAN"}, "range_of_λ_among_the_hybrids_as_percent_of_its_mean": 16}, "atoms_in_HSE06": {"orbital_that_takes_the_carrier": "By Löwdin's projections at x = 0.5 and one k-point, which can make like atoms differ, it has 86% on Ti1 (mostly d), and 0% on the half of the atoms that is furthest from the defect.", "bonds_and_near_distances_that_change_most_Å_from_+1_to_0": ["Se4–Ti1 2.486 → 2.562", "Se1–Ti1 2.485 → 2.561", "Se2–Ti1 2.485 → 2.561", "Se3–Ti1 2.485 → 2.561", "Zn2–Se4 2.521 → 2.448", "Zn1–Se2 2.521 → 2.448"], "columns": "atom | place at x = 0, in Å from the defect's middle | move to x = 1, in Å | moments at x = 0 and 1, in μB | Bader charges likewise", "nearest_atoms": ["Ti1 | 0.00 0.00 0.00 | 0.00 0.00 0.00 | 0.93 1.72 | 1.64 1.36", "Se1 | 1.42 -1.46 -1.42 | 0.06 -0.02 -0.06 | 0.01 0.04 | -0.96 -0.97", "Se2 | 1.42 1.46 1.43 | 0.06 0.02 0.05 | 0.01 0.04 | -0.96 -0.97", "Se3 | -1.43 1.46 -1.42 | -0.06 0.02 -0.06 | 0.01 0.04 | -0.96 -0.97", "Se4 | -1.42 -1.46 1.42 | -0.06 -0.02 0.06 | 0.01 0.04 | -0.96 -0.97", "Zn1 | 2.86 -0.03 2.87 | 0.00 0.03 0.00 | 0.00 0.01 | 0.85 0.85", "Zn2 | -2.87 0.03 2.87 | 0.00 -0.03 0.00 | 0.00 0.01 | 0.85 0.85"]}, "curves_in_HSE06": {"columns": "x | Q in u½Å | the cell's energy in eV above its own minimum, of Ti_Zn(+1) | of Ti_Zn(0). Brackets mark a point that the curve leaves out, as one charge's electrons are changing their state there or before it, and a dash one that wasn't obtained.", "points": ["-3.13 | -6.72 | 2.611 | (3.981)", "-2.32 | -4.98 | 1.408 | 2.748", "-1.53 | -3.29 | 0.605 | 1.597", "-0.75 | -1.60 | 0.142 | 0.760", "0.00 | 0.00 | 0.000 | 0.250", "0.25 | 0.54 | 0.016 | 0.141", "0.50 | 1.07 | 0.063 | 0.063", "0.75 | 1.61 | 0.141 | 0.016", "1.00 | 2.14 | 0.250 | 0.000", "1.75 | 3.74 | 0.760 | 0.142", "2.53 | 5.43 | 1.599 | 0.604", "3.32 | 7.13 | 2.759 | 1.406", "4.14 | 8.88 | (4.238) | 2.609"]}, "host_crystal": {"primitive_cell_Å": ["2.8333 -2.8333 0.0000", "-2.8333 0.0000 -2.8333", "2.8333 2.8333 0.0000"], "supercell_matrix": [[-3, 0, 3], [-3, 0, -3], [-3, -6, -3]], "nearest_image_Å": 17, "means_over_directions_in_r²SCAN": {"optical_permittivity": 6.41, "static_permittivity": 9.46, "mean_longitudinal_optical_phonon_meV": 31}, "masses_of_one_band_and_valley_in_HSE06": {"electron": {"density_of_states": 0.13, "harmonic_mean": 0.13}, "hole": {"density_of_states": 0.92, "harmonic_mean": 0.28}}}, "run_times": ["HSE06 relaxation and search for lower electronic states in our DFT code, 3 runs (216 atoms): 35 to 96 s each on one H100.", "HSE06 in our DFT code: both charges' relaxations, the points of both curves, and the searches for lower electronic states (216 atoms): 524 s on one H100.", "HSE06 relaxation of the perfect supercell, and band edges in the primitive cell, in our DFT code (216 atoms): 13 s on one H100.", "HSE06 electron–phonon couplings with the band edges in our DFT code (216 atoms): 357 s on one H100.", "DD-r²SCAN in our DFT code: both charges' relaxations, the points of both curves, and the searches for lower electronic states (216 atoms): 638 s on one H100.", "DD-r²SCAN relaxation of the perfect supercell, and band edges in the primitive cell, in our DFT code (216 atoms): 15 s on one H100.", "HISS in our DFT code: both charges' relaxations, the points of both curves, and the searches for lower electronic states (216 atoms): 552 s on one H100.", "HISS relaxation of the perfect supercell, and band edges in the primitive cell, in our DFT code (216 atoms): 23 s on one H100.", "r²SCAN in our DFT code: both charges' relaxations, the points of both curves, and the searches for lower electronic states (216 atoms): 3,125 s on 32 vCPUs (AMD EPYC 9755).", "r²SCAN relaxation of the perfect supercell, and band edges in the primitive cell, in our DFT code (216 atoms): 143 s on 32 vCPUs (Intel Xeon)."]}